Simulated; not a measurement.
{"formula": "Ba4PdSBr2", "space_group": "P2/m", "property": "band gap", "method": {"name": "HSE06, without phonons or spin–orbit coupling", "program": "dft", "known_error": "In our tests HSE06 left no gap in two magnets that are measured to have one of about 1 eV or more."}, "notes": ["The calculation keeps the crystal's symmetry, so it could miss a gap that needs orbitals or charges to order, or atoms to pair."], "caution": "The crystal's structure or ground state is in some doubt; see the notes after the results.", "values": {"band_gap_eV": 0.0, "sizes_of_the_largest_moments_within_atomic_spheres_μB": {"Ba": 0.1}}, "structure": {"cell": {"a": 8.09, "b": 4.482, "c": 8.278, "beta": 108.47}, "sites": [["Ba", "2m", 0.2616, 0, 0.7771], ["Ba", "2n", 0.232, 0.5, 0.2143], ["Pd", "1a", 0, 0, 0], ["S", "1e", 0.5, 0.5, 0], ["Br", "1f", 0, 0.5, 0.5], ["Br", "1g", 0.5, 0, 0.5]], "relaxed_in": "r²SCAN+rVV10", "starting_structure": "a calculated one from the Alexandria database"}, "ground_state": {"method": "r²SCAN+rVV10", "program": "dft", "energy_above_hull_meV_per_atom": 38, "band_gap_eV": 0.0, "magnetic_order": "ferromagnetic", "kind_of_order_is_decided_in_this_method": false}, "notes_on_the_results": {"notes": ["It isn't counted as a half-metal in HSE06: the minority spin has a gap of 1.31 eV, but the Fermi level lies at or beyond its upper edge.", "The remaining notes are on the crystal's structure and ground state.", "The magnetic order is undecided, since the lowest states are too close to rank with confidence. DFT often gives a metal weak moments that the real one lacks, so this one's may not be real."]}, "run_times": {"this_property": ["HSE06 single point with band energies (8 atoms, 54 k-points, bands at 14 k-points, spin-polarised): 64 s on 16 vCPUs (Intel Xeon).", "PBEsol+U single point (8 atoms, 12 k-points, spin-polarised): 6 s on 4 vCPUs (Intel Xeon).", "HSE06 single point (8 atoms, 54 k-points, spin-polarised): 1.8 min on 16 vCPUs (Intel Xeon).", "Together these used 47 vCPU-minutes."]}}